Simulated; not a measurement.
{"formula": "SeS", "space_group": "C2", "property": "quasiparticle band gap", "method": {"name": "G₀W₀ from r²SCAN, without phonons or spin–orbit coupling, but for the values that name the coupling", "program": "dft", "known_error": "In our tests on 44 semiconductors without heavy atoms, none an oxide, G₀W₀ from r²SCAN missed the measured band gap by 0.15 eV on average, and was more often too wide."}, "notes": ["For the gap with spin–orbit coupling, each band edge is moved as the coupling moves it in r²SCAN.", "Excitons absorb light below this gap: by some tens of meV in a covalent semiconductor, by up to several tenths of an eV in an oxide, and by 1 to 4 eV where molecular ions or separate groups, such as NO₂⁻ or VO₄³⁻, hold them.", "The DFT code gives the quasiparticle levels, and our own scripts extrapolate them in plane waves and k-points and interpolate them onto a denser mesh of k-points.", "Coordinates of k are in the reciprocal axes of the conventional cell."], "caution": "The crystal's structure or ground state is in some doubt; see the notes after the results.", "values": {"band_gap_eV": 2.51, "gap_type": "indirect", "valence_top_at": "near k = (0, 0.44, 0)", "conduction_bottom_at": "Γ", "least_direct_gap_eV": 2.77, "least_direct_gap_at": "Γ", "numerical_error_eV": 0.06, "quasiparticle_weight_at_valence_top": 0.74, "quasiparticle_weight_at_conduction_bottom": 0.76, "gap_between_the_same_states_in_r²SCAN_eV": 1.53, "gap_between_the_same_states_with_bare_exchange_eV": 7.6, "band_gap_with_spin_orbit_eV": 2.5, "least_direct_gap_with_spin_orbit_eV": 2.76}, "structure": {"cell": {"a": 8.059, "b": 5.379, "c": 5.013, "beta": 89.93}, "sites": [["Se", "4c", 0.1086, 0, 0.1683], ["S", "4c", 0.0966, 0.3586, 0.3541]], "relaxed_in": "r²SCAN+rVV10", "starting_structure": "a calculated one from the Alexandria database"}, "ground_state": {"method": "r²SCAN+rVV10", "program": "dft", "energy_above_hull_meV_per_atom": 56, "band_gap_eV": 1.51, "magnetic_order": "none"}, "notes_on_the_results": {"notes": ["G₀W₀ starts from r²SCAN without rVV10, whose gap on this structure is 1.53 eV.", "On 64 k-points, with the screening and the empty bands cut off at 100 eV, G₀W₀'s gap is an unconverged 2.49 eV. Extrapolating the mesh, from 32 and 64 points, changes that by +0.01 eV. Extrapolating the basis, by runs with harder PAW files and cutoffs of up to 260 eV on a coarser mesh, and by a remainder that is fitted to higher cutoffs in small cells, changes it by +0.01 eV. An edge lies between the mesh's points, where the correction is interpolated. The numerical error is about ±0.06 eV, mostly from the basis.", "Spin–orbit coupling changes r²SCAN's gap by under 0.02 eV.", "The remaining notes are on the crystal's structure and ground state.", "The crystal's relaxation moved far from the starting structure.", "Another structure of this formula, one built by analogy with a form of TeSe, in space group P1, lies 13 meV per atom below the crystal."]}, "run_times": {"this_property": ["G₀W₀@r²SCAN quasiparticle energies with their ground state, 6 runs (4 atoms): from 4 s (2×2×2 k-mesh, 269 bands, 100 eV screening cutoff) to 29 s (4×4×4 k-mesh, 269 bands, 100 eV screening cutoff) on 4 vCPUs (AMD EPYC), summing to 84 s.", "r²SCAN+rVV10 single point with band energies, 2 runs (4 atoms, 72 k-points): 5 s (bands at 3 k-points) and 6 s (bands at 16 k-points) on 4 vCPUs (AMD EPYC).", "r²SCAN single point, 2 runs (4 atoms): 7 s (72 k-points) and 13 s (360 k-points) on 4 vCPUs (AMD EPYC).", "r²SCAN single point with band energies, 3 runs (4 atoms, 72 k-points): from 6 s (bands at 39 k-points) to 12 s (bands at 155 k-points) on 4 vCPUs (AMD EPYC), summing to 24 s.", "r²SCAN+SOC single point with band energies (4 atoms, 72 k-points, with a search for the band edges over many further k-points): 6 s on 16 vCPUs (AMD EPYC).", "Together these used 11 vCPU-minutes."]}}